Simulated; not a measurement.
{"formula": "Fe2RuGe", "space_group": "F-43m", "property": "plasma frequency and Fermi velocity", "method": {"name": "r²SCAN", "program": "The DFT code and BoltzTraP2 26.3.1", "known_error": "In our tests on 28 metals, its plasma frequencies missed the measured ones by 13% in the median and were mostly too high, most of all in the magnets Fe and FeSn, at 1.7 and 2.6 times the measured."}, "notes": ["BoltzTraP2 interpolated the bands from 145 irreducible k-points. The sums over the Fermi surface are at 300 K, without spin–orbit coupling. The plasma frequency is Drude's, unscreened. All electrons are taken to have one mean free path λ, which isn't calculated. Correlations that make electrons heavier are left out.", "These are the figures of the magnetic order that is given, and can change much with that order.", "The remaining notes are on the crystal's structure and ground state.", "r²SCAN puts the magnetic metals Cr, Fe and Co too low in energy beside many of their compounds, so one that has been made can seem unstable, most of all where that element is among its competing phases.", "r²SCAN can give a metal moments that are too large, or that the real one lacks, and can choose the wrong order."], "structure": {"cell": {"a": 5.866}, "sites": [["Fe", "4a", 0, 0, 0], ["Fe", "4c", 0.25, 0.25, 0.25], ["Ru", "4b", 0.5, 0.5, 0.5], ["Ge", "4d", 0.75, 0.75, 0.75]], "relaxed_in": "r²SCAN", "starting_structure": "a calculated one from the Open Quantum Materials Database"}, "values": {"plasma_frequency_eV": 4.94, "rms_fermi_velocity_1e5_m_per_s": 4.53, "resistivity_times_mean_free_path_1e-16_ohm_m2": 10.5, "spin_polarisation_of_current_percent": 37}, "ground_state": {"method": "r²SCAN", "program": "dft", "energy_above_hull_meV_per_atom": 57, "magnetic_order": "ferromagnetic"}, "notes_on_the_results": {"notes": ["The mean plasma frequency is 4.09 eV for the majority spin and 2.77 eV for the minority spin, which add in squares. In these sums the two spins have 0.16 and 0.41 states per eV and atom, with root-mean-square velocities of 7.04 and 3.00 × 10⁵ m/s. With one relaxation time, the current's spin polarisation is 37%, in favour of the majority spin."]}, "run_times": {"this_property": ["r²SCAN single point with band energies, 3 runs (4 atoms, 16×16×16 k-mesh, spin-polarised): from 26 s (bands at 56 k-points) to 47 s (bands at 320 k-points) on 4 vCPUs (Intel Xeon), summing to 1.7 min.", "BoltzTraP2, band interpolation and Boltzmann transport, 2 runs (4 atoms, 8 bands): 17 s (145 irreducible k-points) and 18 s (56 irreducible k-points) on 4 vCPUs (AMD EPYC).", "Together these used 9.1 vCPU-minutes."]}}